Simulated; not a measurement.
{"formula": "La2Ni4Ga3Sn", "space_group": "P-4m2", "property": "plasma frequency and Fermi velocity", "method": {"name": "r²SCAN", "program": "The DFT code and BoltzTraP2 26.3.1", "known_error": "In our tests on 28 metals, its plasma frequencies missed the measured ones by 13% in the median and were mostly too high, most of all in the magnets Fe and FeSn, at 1.7 and 2.6 times the measured."}, "notes": ["BoltzTraP2 interpolated the bands from 720 irreducible k-points. The sums over the Fermi surface are at 300 K, without spin–orbit coupling. The plasma frequency is Drude's, unscreened. All electrons are taken to have one mean free path λ, which isn't calculated. Correlations that make electrons heavier are left out."], "values": {"plasma_frequency_eV": 3.92, "rms_fermi_velocity_1e5_m_per_s": 3.92, "resistivity_times_mean_free_path_1e-16_ohm_m2": 13.8, "lowest_plasma_frequency_eV": 2.89, "highest_plasma_frequency_eV": 4.34, "resistivity_times_mean_free_path_along_best_axis_1e-16_ohm_m2": 11.1, "resistivity_times_mean_free_path_along_worst_axis_1e-16_ohm_m2": 26.0}, "structure": {"cell": {"a": 4.298, "c": 9.777}, "sites": [["La", "2g", 0, 0.5, 0.2376], ["Ni", "1a", 0, 0, 0], ["Ni", "1b", 0.5, 0.5, 0], ["Ni", "2g", 0, 0.5, 0.6395], ["Ga", "1c", 0.5, 0.5, 0.5], ["Ga", "2g", 0, 0.5, 0.886], ["Sn", "1d", 0, 0, 0.5]], "relaxed_in": "r²SCAN", "starting_structure": "a calculated one from the Alexandria database"}, "ground_state": {"method": "r²SCAN", "program": "dft", "energy_above_hull_meV_per_atom": 24, "magnetic_order": "none"}, "notes_on_the_results": {"notes": ["The plasma frequency is 4.34 eV in the ab plane and 2.89 along c, with a root mean square of 3.92. On their own k-mesh, these sums have 0.69 states per eV and atom at the Fermi level.", "The resistivity times λ is 11.1 × 10⁻¹⁶ Ω m² in the ab plane and 26.0 along c, with a harmonic mean of 13.8."]}, "run_times": {"this_property": ["r²SCAN single point with band energies (10 atoms, 256 k-points, bands at 50 k-points): 35 s on 4 vCPUs (AMD EPYC).", "r²SCAN single point with band energies, 6 runs (10 atoms, 256 k-points): from 13 s (bands at 126 k-points) to 41 s (bands at 720 k-points) on 16 vCPUs (AMD EPYC), summing to 2.5 min.", "BoltzTraP2, band interpolation and Boltzmann transport, 4 runs (10 atoms, 8 bands): from 4 s (126 irreducible k-points) to 9 s (720 irreducible k-points) on 4 vCPUs (AMD EPYC), summing to 23 s.", "Together these used 43 vCPU-minutes."]}}